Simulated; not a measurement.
{"series": "A free film of α-PbO₂-type (Pbcn) TiO2 with (100) faces, 6 layers of cations thick, at its crystal's own lattice, with n × (H2O taken up) on each face of the cell", "what_changes": "the number n", "about": "These values are gathered from the members' own records, and the series may have further members that aren't given here. A pair of members is compared in the methods that have both. The methods disagree on it if two put it in opposite orders, each by more than any stated margin, and it's otherwise too close to tell if one is within that margin. Signs are counted likewise. A percentage is null where the mean size is within the margin. Agreement between methods doesn't show that they're right.", "quantities": [{"quantity": "the mean surface energy of its two faces, against free H2O at 0 K, in J/m²", "methods_and_checks": ["Single points, in VASP unless another code is named, on r²SCAN+rVV10 structures that the learned potential PET-MAD searched, at 0 K with static nuclei. One-shot HSE06 is HSE06's energy and levels on r²SCAN+rVV10's orbitals, without self-consistency. r²SCAN+rVV10's adsorption energies of water, with no vibrations, against 10 heats measured on oxides' powders: 39% off on average (our mark is 25%), and 10 are too large in size; the changes between them are 59% off (mark 50%), and 26 of 33 go the right way. This missed our marks. r²SCAN+rVV10's adsorption energies of water and ammonia, with no vibrations, against 6 from thermal desorption off single faces of TiO2 and MgO: 24% off on average (our mark is 25%), and 5 are too large in size; the changes between them are 40% off (mark 50%), and 6 of 6 go the right way. This met our marks. r²SCAN+rVV10's surface energies with water, against 7 measured on powders: 62% off on average (our mark is 25%), and 0 are too large in size; the changes between them are 92% off (mark 50%), and 13 of 17 go the right way. This missed our marks. A search with twice the effort, from another seed, found a lower form, by over 0.02 J/m², in 3 of 34 films with an ending or moved ions that keep their phase. The largest gain was 0.09 J/m², or 8% of their mean surface energy. The records give the forms so found, but a film with no such start may have missed as much."], "members": [{"member": "n = 1", "note": "It was cut through a plane of cations, which left at least one face grooved or stepped, with its outer plane only partly filled. Its layers here are equal groups of cations in order of their heights as cut, and one may span two planes. It lies on another cut of the crystal than the one that breaks the fewest bonds, on which it ended higher or left its phase. Like films may lie on either cut, and a difference between them can be mainly due to that. The bare film that its change counts from lies on another cut of the crystal, so that change includes rearranging the film from one cut to the other.", "r²SCAN+rVV10": 0.581, "r²SCAN": 0.405, "PBEsol": 0.34, "LDA": 0.393, "one-shot HSE06": 0.282}, {"member": "n = 3", "note": "It was cut through a plane of cations, which left at least one face grooved or stepped, with its outer plane only partly filled. Its layers here are equal groups of cations in order of their heights as cut, and one may span two planes. It lies on another cut of the crystal than the one that breaks the fewest bonds, on which it ended higher or left its phase. Like films may lie on either cut, and a difference between them can be mainly due to that. The bare film that its change counts from lies on another cut of the crystal, so that change includes rearranging the film from one cut to the other.", "r²SCAN+rVV10": -0.639, "r²SCAN": -0.631, "PBEsol": -0.744, "LDA": -1.188, "one-shot HSE06": -0.474}], "agreement": {"margin": 0.02, "all methods": {"on_each_member's_sign": {"agree": 2, "disagree": 0}, "on_each_pair's_order": {"agree": 1, "disagree": 0}}, "r²SCAN against r²SCAN+rVV10": {"on_each_member's_sign": {"agree": 2, "disagree": 0}, "on_each_pair's_order": {"agree": 1, "disagree": 0}, "mean_difference": -0.084, "mean_absolute_difference_as_percent_of_the_mean_size": 15.1, "mean_absolute_difference_in_changes_between_members_as_percent_of_their_mean_size": 15.1}, "PBEsol against r²SCAN+rVV10": {"on_each_member's_sign": {"agree": 2, "disagree": 0}, "on_each_pair's_order": {"agree": 1, "disagree": 0}, "mean_difference": -0.173, "mean_absolute_difference_as_percent_of_the_mean_size": 28.4, "mean_absolute_difference_in_changes_between_members_as_percent_of_their_mean_size": 11.1}, "LDA against r²SCAN+rVV10": {"on_each_member's_sign": {"agree": 2, "disagree": 0}, "on_each_pair's_order": {"agree": 1, "disagree": 0}, "mean_difference": -0.368, "mean_absolute_difference_as_percent_of_the_mean_size": 60.4, "mean_absolute_difference_in_changes_between_members_as_percent_of_their_mean_size": 29.6}, "one-shot HSE06 against r²SCAN+rVV10": {"on_each_member's_sign": {"agree": 2, "disagree": 0}, "on_each_pair's_order": {"agree": 1, "disagree": 0}, "mean_difference": -0.067, "mean_absolute_difference_as_percent_of_the_mean_size": 38.0, "mean_absolute_difference_in_changes_between_members_as_percent_of_their_mean_size": 38.0}}}, {"quantity": "the film's energy over the compound's usual crystal, against free H2O at 0 K, in meV per cation", "methods_and_checks": ["Single points, in VASP unless another code is named, on r²SCAN+rVV10 structures that the learned potential PET-MAD searched, at 0 K with static nuclei. One-shot HSE06 is HSE06's energy and levels on r²SCAN+rVV10's orbitals, without self-consistency. r²SCAN+rVV10's adsorption energies of water, with no vibrations, against 10 heats measured on oxides' powders: 39% off on average (our mark is 25%), and 10 are too large in size; the changes between them are 59% off (mark 50%), and 26 of 33 go the right way. This missed our marks. r²SCAN+rVV10's adsorption energies of water and ammonia, with no vibrations, against 6 from thermal desorption off single faces of TiO2 and MgO: 24% off on average (our mark is 25%), and 5 are too large in size; the changes between them are 40% off (mark 50%), and 6 of 6 go the right way. This met our marks. r²SCAN+rVV10's surface energies with water, against 7 measured on powders: 62% off on average (our mark is 25%), and 0 are too large in size; the changes between them are 92% off (mark 50%), and 13 of 17 go the right way. This missed our marks. A search with twice the effort, from another seed, found a lower form, by over 0.02 J/m², in 3 of 34 films with an ending or moved ions that keep their phase. The largest gain was 0.09 J/m², or 8% of their mean surface energy. The records give the forms so found, but a film with no such start may have missed as much."], "members": [{"member": "n = 1", "note": "It was cut through a plane of cations, which left at least one face grooved or stepped, with its outer plane only partly filled. Its layers here are equal groups of cations in order of their heights as cut, and one may span two planes. It lies on another cut of the crystal than the one that breaks the fewest bonds, on which it ended higher or left its phase. Like films may lie on either cut, and a difference between them can be mainly due to that. The bare film that its change counts from lies on another cut of the crystal, so that change includes rearranging the film from one cut to the other.", "r²SCAN+rVV10": 135.6, "r²SCAN": 93.7, "PBEsol": 71.9, "LDA": 81.5, "one-shot HSE06": 70.0}, {"member": "n = 3", "note": "It was cut through a plane of cations, which left at least one face grooved or stepped, with its outer plane only partly filled. Its layers here are equal groups of cations in order of their heights as cut, and one may span two planes. It lies on another cut of the crystal than the one that breaks the fewest bonds, on which it ended higher or left its phase. Like films may lie on either cut, and a difference between them can be mainly due to that. The bare film that its change counts from lies on another cut of the crystal, so that change includes rearranging the film from one cut to the other.", "r²SCAN+rVV10": -205.0, "r²SCAN": -195.6, "PBEsol": -230.7, "LDA": -360.2, "one-shot HSE06": -141.0}], "agreement": {"margin": 3.0, "all methods": {"on_each_member's_sign": {"agree": 2, "disagree": 0}, "on_each_pair's_order": {"agree": 1, "disagree": 0}}, "r²SCAN against r²SCAN+rVV10": {"on_each_member's_sign": {"agree": 2, "disagree": 0}, "on_each_pair's_order": {"agree": 1, "disagree": 0}, "mean_difference": -16.2, "mean_absolute_difference_as_percent_of_the_mean_size": 15.1, "mean_absolute_difference_in_changes_between_members_as_percent_of_their_mean_size": 15.1}, "PBEsol against r²SCAN+rVV10": {"on_each_member's_sign": {"agree": 2, "disagree": 0}, "on_each_pair's_order": {"agree": 1, "disagree": 0}, "mean_difference": -44.7, "mean_absolute_difference_as_percent_of_the_mean_size": 26.2, "mean_absolute_difference_in_changes_between_members_as_percent_of_their_mean_size": 11.2}, "LDA against r²SCAN+rVV10": {"on_each_member's_sign": {"agree": 2, "disagree": 0}, "on_each_pair's_order": {"agree": 1, "disagree": 0}, "mean_difference": -105.0, "mean_absolute_difference_as_percent_of_the_mean_size": 61.5, "mean_absolute_difference_in_changes_between_members_as_percent_of_their_mean_size": 29.7}, "one-shot HSE06 against r²SCAN+rVV10": {"on_each_member's_sign": {"agree": 2, "disagree": 0}, "on_each_pair's_order": {"agree": 1, "disagree": 0}, "mean_difference": -0.8, "mean_absolute_difference_as_percent_of_the_mean_size": 38.1, "mean_absolute_difference_in_changes_between_members_as_percent_of_their_mean_size": 38.1}}}, {"quantity": "the film's gap, in eV", "methods_and_checks": ["Single points, in VASP unless another code is named, on r²SCAN+rVV10 structures that the learned potential PET-MAD searched, at 0 K with static nuclei. One-shot HSE06 is HSE06's energy and levels on r²SCAN+rVV10's orbitals, without self-consistency. The crystals' ionisation energies in HSE06, one-shot or self-consistent, against 9 from photoemission on oxides and GaN: 7% off on average (our mark is 10%), and 3 are too large in size; the changes between them are 71% off (mark 50%), and 24 of 27 go the right way. This missed our marks. A search with twice the effort, from another seed, found a lower form, by over 0.02 J/m², in 3 of 34 films with an ending or moved ions that keep their phase. The largest gain was 0.09 J/m², or 8% of their mean surface energy. The records give the forms so found, but a film with no such start may have missed as much. With hydrogen on the faces, the levels depend on which of several nearly tied arrangements is lowest. In 33 of our first 94 watered films with several forms, those within 0.1 eV of each other differed by over 0.5 eV in the vacuum's step, and by up to 1.9 eV, or 30% of an ionisation energy. One-shot gaps are wider than self-consistent ones by 10% in TiO2, 32% in CeO2, and within 5% of them in our other compounds that had both."], "members": [{"member": "n = 1", "note": "It was cut through a plane of cations, which left at least one face grooved or stepped, with its outer plane only partly filled. Its layers here are equal groups of cations in order of their heights as cut, and one may span two planes. It lies on another cut of the crystal than the one that breaks the fewest bonds, on which it ended higher or left its phase. Like films may lie on either cut, and a difference between them can be mainly due to that. The bare film that its change counts from lies on another cut of the crystal, so that change includes rearranging the film from one cut to the other.", "r²SCAN+rVV10": 3.21, "one-shot HSE06": 4.79}, {"member": "n = 3", "note": "It was cut through a plane of cations, which left at least one face grooved or stepped, with its outer plane only partly filled. Its layers here are equal groups of cations in order of their heights as cut, and one may span two planes. It lies on another cut of the crystal than the one that breaks the fewest bonds, on which it ended higher or left its phase. Like films may lie on either cut, and a difference between them can be mainly due to that. The bare film that its change counts from lies on another cut of the crystal, so that change includes rearranging the film from one cut to the other.", "r²SCAN+rVV10": 3.19, "one-shot HSE06": 4.78}], "agreement": {"margin": 0.05, "one-shot HSE06 against r²SCAN+rVV10": {"on_each_member's_sign": {"agree": 2, "disagree": 0}, "on_each_pair's_order": {"agree": 0, "disagree": 0, "too_close_to_tell": 1}, "mean_difference": 1.59, "mean_absolute_difference_as_percent_of_the_mean_size": 49.5, "mean_absolute_difference_in_changes_between_members_as_percent_of_their_mean_size": null}}}, {"quantity": "the crystal's ionisation energy through the film's faces, as their mean, in eV", "methods_and_checks": ["Single points, in VASP unless another code is named, on r²SCAN+rVV10 structures that the learned potential PET-MAD searched, at 0 K with static nuclei. One-shot HSE06 is HSE06's energy and levels on r²SCAN+rVV10's orbitals, without self-consistency. The crystals' ionisation energies in HSE06, one-shot or self-consistent, against 9 from photoemission on oxides and GaN: 7% off on average (our mark is 10%), and 3 are too large in size; the changes between them are 71% off (mark 50%), and 24 of 27 go the right way. This missed our marks. A search with twice the effort, from another seed, found a lower form, by over 0.02 J/m², in 3 of 34 films with an ending or moved ions that keep their phase. The largest gain was 0.09 J/m², or 8% of their mean surface energy. The records give the forms so found, but a film with no such start may have missed as much. With hydrogen on the faces, the levels depend on which of several nearly tied arrangements is lowest. In 33 of our first 94 watered films with several forms, those within 0.1 eV of each other differed by over 0.5 eV in the vacuum's step, and by up to 1.9 eV, or 30% of an ionisation energy. One-shot gaps are wider than self-consistent ones by 10% in TiO2, 32% in CeO2, and within 5% of them in our other compounds that had both."], "members": [{"member": "n = 1", "note": "It was cut through a plane of cations, which left at least one face grooved or stepped, with its outer plane only partly filled. Its layers here are equal groups of cations in order of their heights as cut, and one may span two planes. It lies on another cut of the crystal than the one that breaks the fewest bonds, on which it ended higher or left its phase. Like films may lie on either cut, and a difference between them can be mainly due to that. The bare film that its change counts from lies on another cut of the crystal, so that change includes rearranging the film from one cut to the other.", "r²SCAN+rVV10": 6.97, "one-shot HSE06": 7.63}, {"member": "n = 3", "note": "It was cut through a plane of cations, which left at least one face grooved or stepped, with its outer plane only partly filled. Its layers here are equal groups of cations in order of their heights as cut, and one may span two planes. It lies on another cut of the crystal than the one that breaks the fewest bonds, on which it ended higher or left its phase. Like films may lie on either cut, and a difference between them can be mainly due to that. The bare film that its change counts from lies on another cut of the crystal, so that change includes rearranging the film from one cut to the other.", "r²SCAN+rVV10": 6.33, "one-shot HSE06": 6.99}], "agreement": {"margin": 0.05, "one-shot HSE06 against r²SCAN+rVV10": {"on_each_member's_sign": {"agree": 2, "disagree": 0}, "on_each_pair's_order": {"agree": 1, "disagree": 0}, "mean_difference": 0.66, "mean_absolute_difference_as_percent_of_the_mean_size": 9.9, "mean_absolute_difference_in_changes_between_members_as_percent_of_their_mean_size": 0.0}}}, {"quantity": "the energy of the change from the bare film, against free H2O at 0 K, in eV for each (H2O taken up)", "methods_and_checks": ["Single points, in VASP unless another code is named, on r²SCAN+rVV10 structures that the learned potential PET-MAD searched, at 0 K with static nuclei. One-shot HSE06 is HSE06's energy and levels on r²SCAN+rVV10's orbitals, without self-consistency. r²SCAN+rVV10's adsorption energies of water, with no vibrations, against 10 heats measured on oxides' powders: 39% off on average (our mark is 25%), and 10 are too large in size; the changes between them are 59% off (mark 50%), and 26 of 33 go the right way. This missed our marks. r²SCAN+rVV10's adsorption energies of water and ammonia, with no vibrations, against 6 from thermal desorption off single faces of TiO2 and MgO: 24% off on average (our mark is 25%), and 5 are too large in size; the changes between them are 40% off (mark 50%), and 6 of 6 go the right way. This met our marks. r²SCAN+rVV10's surface energies with water, against 7 measured on powders: 62% off on average (our mark is 25%), and 0 are too large in size; the changes between them are 92% off (mark 50%), and 13 of 17 go the right way. This missed our marks. A search with twice the effort, from another seed, found a lower form, by over 0.02 J/m², in 3 of 34 films with an ending or moved ions that keep their phase. The largest gain was 0.09 J/m², or 8% of their mean surface energy. The records give the forms so found, but a film with no such start may have missed as much."], "members": [{"member": "n = 1", "note": "It was cut through a plane of cations, which left at least one face grooved or stepped, with its outer plane only partly filled. Its layers here are equal groups of cations in order of their heights as cut, and one may span two planes. It lies on another cut of the crystal than the one that breaks the fewest bonds, on which it ended higher or left its phase. Like films may lie on either cut, and a difference between them can be mainly due to that. The bare film that its change counts from lies on another cut of the crystal, so that change includes rearranging the film from one cut to the other.", "r²SCAN+rVV10": -1.918, "r²SCAN": -1.798, "PBEsol": -1.608, "LDA": -1.875, "one-shot HSE06": -1.677}, {"member": "n = 3", "note": "It was cut through a plane of cations, which left at least one face grooved or stepped, with its outer plane only partly filled. Its layers here are equal groups of cations in order of their heights as cut, and one may span two planes. It lies on another cut of the crystal than the one that breaks the fewest bonds, on which it ended higher or left its phase. Like films may lie on either cut, and a difference between them can be mainly due to that. The bare film that its change counts from lies on another cut of the crystal, so that change includes rearranging the film from one cut to the other.", "r²SCAN+rVV10": -1.321, "r²SCAN": -1.178, "PBEsol": -1.141, "LDA": -1.508, "one-shot HSE06": -0.981}], "agreement": {"margin": 0.03, "all methods": {"on_each_member's_sign": {"agree": 2, "disagree": 0}, "on_each_pair's_order": {"agree": 1, "disagree": 0}}, "r²SCAN against r²SCAN+rVV10": {"on_each_member's_sign": {"agree": 2, "disagree": 0}, "on_each_pair's_order": {"agree": 1, "disagree": 0}, "mean_difference": 0.131, "mean_absolute_difference_as_percent_of_the_mean_size": 8.1, "mean_absolute_difference_in_changes_between_members_as_percent_of_their_mean_size": 3.9}, "PBEsol against r²SCAN+rVV10": {"on_each_member's_sign": {"agree": 2, "disagree": 0}, "on_each_pair's_order": {"agree": 1, "disagree": 0}, "mean_difference": 0.245, "mean_absolute_difference_as_percent_of_the_mean_size": 15.1, "mean_absolute_difference_in_changes_between_members_as_percent_of_their_mean_size": 21.8}, "LDA against r²SCAN+rVV10": {"on_each_member's_sign": {"agree": 2, "disagree": 0}, "on_each_pair's_order": {"agree": 1, "disagree": 0}, "mean_difference": -0.072, "mean_absolute_difference_as_percent_of_the_mean_size": 7.1, "mean_absolute_difference_in_changes_between_members_as_percent_of_their_mean_size": 38.5}, "one-shot HSE06 against r²SCAN+rVV10": {"on_each_member's_sign": {"agree": 2, "disagree": 0}, "on_each_pair's_order": {"agree": 1, "disagree": 0}, "mean_difference": 0.29, "mean_absolute_difference_as_percent_of_the_mean_size": 17.9, "mean_absolute_difference_in_changes_between_members_as_percent_of_their_mean_size": 16.6}}}, {"quantity": "the mean surface stress, in N/m", "methods_and_checks": ["Single points, in VASP unless another code is named, on r²SCAN+rVV10 structures that the learned potential PET-MAD searched, at 0 K with static nuclei. One-shot HSE06 is HSE06's energy and levels on r²SCAN+rVV10's orbitals, without self-consistency. It hasn't been checked against measurements. A search with twice the effort, from another seed, found a lower form, by over 0.02 J/m², in 3 of 34 films with an ending or moved ions that keep their phase. The largest gain was 0.09 J/m², or 8% of their mean surface energy. The records give the forms so found, but a film with no such start may have missed as much."], "members": [{"member": "n = 1", "note": "It was cut through a plane of cations, which left at least one face grooved or stepped, with its outer plane only partly filled. Its layers here are equal groups of cations in order of their heights as cut, and one may span two planes. It lies on another cut of the crystal than the one that breaks the fewest bonds, on which it ended higher or left its phase. Like films may lie on either cut, and a difference between them can be mainly due to that. The bare film that its change counts from lies on another cut of the crystal, so that change includes rearranging the film from one cut to the other.", "r²SCAN+rVV10": -1.91}, {"member": "n = 3", "note": "It was cut through a plane of cations, which left at least one face grooved or stepped, with its outer plane only partly filled. Its layers here are equal groups of cations in order of their heights as cut, and one may span two planes. It lies on another cut of the crystal than the one that breaks the fewest bonds, on which it ended higher or left its phase. Like films may lie on either cut, and a difference between them can be mainly due to that. The bare film that its change counts from lies on another cut of the crystal, so that change includes rearranging the film from one cut to the other.", "r²SCAN+rVV10": -0.43}]}]}